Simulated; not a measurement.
{"formula": "YScZnGa", "space_group": "F-43m", "property": "surface energy and work function", "of": {"face": "(1 0 0)", "terminations": ["ZnGa, with YSc at 1.73 Å beneath it as cut", "YSc, with ZnGa at 1.72 Å beneath it as cut"]}, "method": {"name": "r²SCAN on a slab", "program": "dft", "known_error": "In our r²SCAN tests, work functions were 0.2 eV too low on average and up to 0.7 (37 faces of 16 crystals), and five elements' mean surface energies within 21% of measurement; compounds' are untested."}, "notes": ["The surface stress is rough: in our test on one face of a metal, it went from 0.8 to 1.9 N/m with the mesh and the thickness.", "The slab's two sides differ, so its energy and stress are their means, and any pair of numbers is in the order of the terminations.", "The slab is bare and stoichiometric. A learned potential (PET-OMat) chose its cut and starting positions, from which r²SCAN relaxed it, with its middle held. A reconstruction may have been missed, and no other thickness was tried."], "structure": {"cell": {"a": 6.903}, "sites": [["Y", "4a", 0, 0, 0], ["Sc", "4b", 0.5, 0.5, 0.5], ["Zn", "4c", 0.25, 0.25, 0.25], ["Ga", "4d", 0.75, 0.75, 0.75]], "relaxed_in": "r²SCAN", "starting_structure": "a calculated one from the Alexandria database", "slab": {"atoms": 20, "thickness_A": 17.3, "surface_cell": {"a": 4.88, "b": 4.88, "gamma": 90.0}}}, "values": {"mean_surface_energy_J_per_m2": 1.52, "work_function_eV": [4.37, 3.28], "mean_tensile_surface_stress_averaged_over_directions_N_per_m": 0.9, "outer_atoms_move_out_from_slab_middle_A": [{"Zn": -0.03, "Ga": -0.15}, {"Sc": -0.17, "Y": 0.01}]}, "ground_state": {"method": "r²SCAN", "program": "dft", "energy_above_hull_meV_per_atom": 55, "magnetic_order": "none"}, "notes_on_the_results": {"notes": ["The cut breaks 8.4 Sc–Ga (2.99 Å), 8.4 Sc–Zn (2.99 Å), 8.4 Y–Ga (2.99 Å), 8.4 Y–Sc (3.45 Å) and 8.4 Y–Zn (2.99 Å) bonds per nm², for the two new faces together."]}, "run_times": {"this_property": ["The learned potential PET-OMat, first guess at the structure, which DFT may not use (4 atoms): 7 s on 4 vCPUs (AMD EPYC).", "The learned potential PET-OMat, screening and relaxations of candidate slabs, 3 runs (at most 112 atoms): from 18 s (1 face) to 80 s (8 faces) on 16 vCPUs, summing to 2.0 min.", "r²SCAN relaxation in a fixed cell, 4 runs (cell with vacuum): from 10 s (16 atoms, 64 k-points, 5 steps) to 2.0 min (32 atoms, 40 k-points, 5 steps) on 16 vCPUs, summing to 4.2 min.", "r²SCAN single point, 5 runs: from 9 s (16 atoms, 144 k-points, cell with vacuum) to 92 s (32 atoms, 84 k-points, cell with vacuum) on 16 vCPUs (AMD EPYC), summing to 3.2 min.", "r²SCAN single point, 3 runs (4 atoms): from 51 s (2,448 k-points) to 3.2 min (2,592 k-points) on 4 vCPUs (Intel Xeon), summing to 4.9 min.", "Together these used 2.8 vCPU-hours.", "These runs were for 4 cuts of its faces together."]}}